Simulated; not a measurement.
{"formula": "Nb3CP", "space_group": "Cmcm", "property": "electric field gradients and quadrupole couplings", "method": {"name": "r²SCAN", "program": "dft", "known_error": "In our tests on 74 crystals, 83 quadrupole couplings of various elements lay typically 10% from the measured ones, and within 25% four times in five, though small ones can be far off."}, "notes": ["The gradients are for atoms at rest. Vzz is the tensor's principal value of largest size. A coupling is the size of eQVzz/h, for the isotope's tabulated quadrupole moment Q (Stone, IAEA, INDC(NDS)-0833, 2021). A site's number counts its element's sites in the structure's order."], "caution": "Some of these results are doubtful; see the notes after them.", "structure": {"cell": {"a": 3.341, "b": 10.472, "c": 8.062}, "sites": [["Nb", "4c", 0, 0.0697, 0.25], ["Nb", "8f", 0, 0.364, 0.0586], ["C", "4a", 0, 0, 0], ["P", "4c", 0, 0.745, 0.25]], "relaxed_in": "r²SCAN", "starting_structure": "a calculated one, made by putting other elements into a structure from the Materials Project or the Crystallography Open Database and relaxing it with the learned potential PET-OMat"}, "values": {"sites": {"Nb1": {"Vzz_1e21_V_per_m2": -13.5, "asymmetry": 0.49, "Vzz_axis": "along c", "isotope": "93Nb", "quadrupole_coupling_size_MHz": 105, "highest_NQR_line_MHz": 17.1}, "Nb2": {"Vzz_1e21_V_per_m2": 2.19, "asymmetry": 0.06, "Vzz_axis": "at 72° to its shortest bond (to C)", "isotope": "93Nb", "quadrupole_coupling_size_MHz": 17.0, "highest_NQR_line_MHz": 2.83}, "C": {"Vzz_1e21_V_per_m2": -0.99, "asymmetry": 0.21}, "P": {"Vzz_1e21_V_per_m2": -2.32, "asymmetry": 0.44}}}, "ground_state": {"method": "r²SCAN", "program": "dft", "energy_above_hull_meV_per_atom": 13, "magnetic_order": "none"}, "notes_on_the_results": {"notes": ["By Löwdin's projections, Nb1's d orbitals hold 4.22 electrons, and dxy + dx²−y² − (dxz + dyz)/2 − dz² is −0.04, with z along the axis of Vzz; Nb2's d orbitals hold 4.28 electrons, and dxy + dx²−y² − (dxz + dyz)/2 − dz² is −0.09, with z along the axis of Vzz. These counts move charge from anions to cations, so they compare only between sites with like neighbours, and to about 0.03 electron. A positive imbalance makes Vzz more positive, but uneven p orbitals, which aren't counted, often outweigh it.", "At C and P, a coarser mesh of k-points may change the gradient by up to a quarter, or by 0.04 × 10²¹ V/m² where it is small."]}, "run_times": {"this_property": ["r²SCAN single point with electric field gradients, 2 runs (10 atoms): 9 s (1,280 k-points) and 15 s (2,688 k-points) on 16 vCPUs (AMD EPYC).", "r²SCAN single point (10 atoms, 600 k-points): 24 s on 4 vCPUs (AMD EPYC).", "Together these used 8.0 vCPU-minutes."]}}